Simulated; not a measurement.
{"formula": "Fe3Ni2Ir4", "space_group": "C2/m", "property": "altermagnetism and spin splitting", "method": {"name": "r²SCAN", "program": "dft", "known_error": "Its classing of a given order agreed with a second analysis for all 137 antiferromagnets in our tests, so it is as sure as the calculated order and structure."}, "notes": ["The values leave out spin–orbit coupling.", "The remaining notes are on the crystal's structure and ground state.", "r²SCAN puts the magnetic metals Cr, Fe and Co too low in energy beside many of their compounds, so one that has been made can seem unstable, most of all where that element is among its competing phases.", "r²SCAN can give a metal moments that are too large, or that the real one lacks, and can choose the wrong order."], "values": {"is_altermagnet": false, "largest_spin_moment_within_a_sphere_μB": 3.03}, "structure": {"cell": {"a": 13.576, "b": 2.69, "c": 7, "beta": 115.26}, "sites": [["Fe", "2a", 0, 0, 0], ["Fe", "4i", 0.1464, 0, 0.671], ["Ni", "4i", 0.3308, 0, 0.0086], ["Ir", "4i", 0.1893, 0, 0.3239], ["Ir", "4i", 0.4809, 0, 0.6722]], "relaxed_in": "r²SCAN", "starting_structure": "a calculated one from the Alexandria database"}, "ground_state": {"method": "r²SCAN", "program": "dft", "energy_above_hull_meV_per_atom": 102, "magnetic_order": "antiferromagnetic"}, "notes_on_the_results": {"notes": ["In the calculated order, spins are parallel out to 3.63 Å, and opposed in all of the Fe2–Fe2 pairs at 3.66 Å and in none of the Fe2–Ni pairs at 3.75 Å. An element's sites are numbered as they come in the structure. The real crystal's pattern can be another.", "It isn't an altermagnet, since a translation takes one spin's atoms to the other's, which makes the two spins' bands the same at every k-point. None of the orders that were searched is one."]}}